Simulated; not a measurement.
{"formula": "K3Cu3P2", "space_group": "R-3m", "property": "Raman spectrum", "method": {"name": "harmonic modes at Γ, from force constants, Born charges and Raman tensors by perturbation theory in r²SCAN, with Placzek's formula for a powder's areas at 532 nm and 300 K, off resonance", "program": "The DFT code, with our own scripts for the modes, their symmetries and their areas", "known_error": "In our tests on 40 insulators, half of 110 measured Raman lines were met within 1.4%, and nine in ten within 7%; the line of largest area was the one that is measured strongest in 8 of 10 crystals (whose spectra we took from memory), and no efficiency was set against a measured one."}, "notes": ["Strongest means of largest area. Widths aren't calculated, and a narrow line may stand taller.", "Only a few kinds of bond are examined in naming a mode's motion, so it may also stretch others.", "The remaining notes are on the crystal's structure and ground state.", "The gap in r²SCAN is typically 20 to 30% too narrow, by our tests."], "caution": "Some of these results are doubtful; see the notes after them.", "structure": {"cell": {"a": 5.674, "c": 19.913}, "sites": [["K", "3a", 0, 0, 0], ["K", "6c", 0, 0, 0.4084], ["Cu", "9d", 0.5, 0, 0.5], ["P", "6c", 0, 0, 0.243]], "relaxed_in": "r²SCAN", "starting_structure": "a measured one from the Crystallography Open Database"}, "values": {"lines_allowed_by_symmetry": 4, "strongest_line_cm-1": 331, "strongest_line_percent_of_area": 84, "strongest_line_efficiency_1e-9_per_cm_per_sr": 1000, "total_efficiency_1e-9_per_cm_per_sr": 1200, "lines": [{"frequency_cm-1": 127, "symmetry": "Eg", "area_percent_of_strongest": 8, "kinetic_energy_and_motion": "K 97%"}, {"frequency_cm-1": 140, "symmetry": "A1g", "area_percent_of_strongest": 2, "kinetic_energy_and_motion": "K 100%"}, {"frequency_cm-1": 263, "symmetry": "Eg", "area_percent_of_strongest": 8, "kinetic_energy_and_motion": "P 97%; stretches Cu–P"}, {"frequency_cm-1": 331, "symmetry": "A1g", "area_percent_of_strongest": 100, "kinetic_energy_and_motion": "P 100%; stretches Cu–P"}], "optical_modes_by_where_symmetry_allows_them": {"Raman": "2A1g + 2Eg", "infrared": "4A2u + 5Eu", "neither Raman nor infrared": "A1u"}, "mean_electronic_permittivity": 6.74}, "ground_state": {"method": "r²SCAN", "program": "dft", "energy_above_hull_meV_per_atom": 0, "magnetic_order": "none"}, "notes_on_the_results": {"notes": ["In the vibration at 331 cm⁻¹, with the largest move of an atom taken as 0.1 Å, the first-order changes of length include +0.07 Å for Cu–P (2.23 Å long) and −0.10 to −0.01 Å for K–P (3.29 to 3.74 Å long, and changing most at 3.29).", "For the three strongest lines, the sites with at least 15% of the kinetic energy are: P (100%) in the A1g line at 331 cm⁻¹; K2 (97%) in the Eg line at 127 cm⁻¹; P (97%) in the Eg line at 263 cm⁻¹. An element's sites are numbered in the structure's order.", "With a least direct gap of only 1.55 eV in r²SCAN, the Raman strengths are rough, and in our test a gap of 1.2 eV gave ZnO the wrong strongest line. They grow fast as a gap narrows, so any error in the gap shows in them, and a laser of 2.33 eV that is near the real gap, or above it, gives other strengths, by resonance.", "A separate calculation of its harmonic spectrum, by frozen waves, found no imaginary mode at its own wavevectors."]}, "run_times": {"this_property": ["r²SCAN DFPT Γ-point phonons, permittivity and Born charges with their ground state (8 atoms, 108 k-points, further k-points of its own for the field's response): 28 s on 16 vCPUs (AMD EPYC).", "r²SCAN DFPT Raman tensors and χ⁽²⁾ with their ground state (8 atoms, 4×4×4 k-mesh, 7×7×7 k-mesh for the density and further k-points of its own for the field's response): 2.8 min on 16 vCPUs (Intel Xeon).", "Together these used 53 vCPU-minutes."]}}